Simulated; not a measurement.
{"formula": "Rb3Sr2USe6", "space_group": "C2/m", "property": "band gap", "method": {"name": "HSE06, without phonons or spin–orbit coupling", "program": "dft", "known_error": "We have no test on such magnets, and in our tests on four magnetic dioxides of actinides HSE06 missed the measured gap by 0.3 eV on average."}, "notes": ["Whether the gap is direct is judged in the zone of the magnetic cell, which is twice as large as the crystal's primitive cell and folds its bands.", "Spin–orbit coupling, which is left out, splits a partly filled f shell, and may change this gap markedly.", "The remaining notes are on the crystal's structure and ground state.", "A partly filled 5f shell has several states in r²SCAN, and a calculation can end in one that is up to 0.1 eV per atom above the lowest, with another gap and another ranking of the magnetic orders.", "The ground state's moments on uranium are the spins alone, without the orbital moments that spin–orbit coupling brings. The real moments on uranium, and their order, may be quite different, or they may vanish.", "r²SCAN puts the filled 5f levels of uranium too high and the empty ones too low, so the real gap may be much wider than r²SCAN's.", "r²SCAN+rVV10 can choose the wrong magnetic order, or give one to a crystal that really has none."], "caution": "The crystal's structure or ground state is in some doubt; see the notes after the results.", "structure": {"cell": {"a": 7.615, "b": 13.169, "c": 8.246, "beta": 107.94}, "sites": [["Rb", "2a", 0, 0, 0], ["Rb", "4g", 0, 0.3257, 0], ["Sr", "4h", 0, 0.1659, 0.5], ["U", "2d", 0, 0.5, 0.5], ["Se", "4i", 0.2683, 0, 0.704], ["Se", "8j", 0.2181, 0.349, 0.7016]], "relaxed_in": "r²SCAN+rVV10", "starting_structure": "a calculated one from the Alexandria database"}, "values": {"band_gap_eV": 2.3, "gap_type": "indirect", "least_direct_gap_eV": 2.33, "band_gap_with_spin_orbit_eV": null}, "ground_state": {"method": "r²SCAN+rVV10", "program": "dft", "energy_above_hull_meV_per_atom": 0, "band_gap_eV": 1.42, "band_gap_with_spin_orbit_eV": 1.2, "magnetic_order": "antiferromagnetic"}, "notes_on_the_results": {"notes": ["HSE06 with spin–orbit coupling isn't set up here for magnets. The change that the coupling makes in r²SCAN+rVV10 would leave a gap of 2.08 eV, but what it does to this partly filled shell there needn't hold in HSE06.", "The remaining notes are on the crystal's structure and ground state.", "The spins lie 7.6 Å or more apart and hardly couple, so they would be paramagnetic at all but the lowest temperatures.", "The ground state's band edges weren't searched for again with spin–orbit coupling, so its gap with that may be too wide."]}, "run_times": {"this_property": ["HSE06 single point with band energies, 2 runs (24 atoms, 12 k-points, bands at 8 k-points, spin-polarised): 17 min each on 32 vCPUs (Intel Xeon).", "PBEsol+U single point, 2 runs (24 atoms, 4 k-points, spin-polarised): 47 s to 6.3 min each on 4 vCPUs (Intel Xeon).", "PBEsol+U search for the lowest filling of the orbitals (24 atoms, 4 k-points, spin-polarised, light settings): 9.6 min on 4 vCPUs (Intel Xeon).", "Together these used 19 vCPU-hours."]}}